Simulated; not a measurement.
{"formula": "Ba2CaSe3", "space_group": "P-3m1", "property": "Bader charges", "method": {"name": "r²SCAN+rVV10, with Bader's analysis of the density", "program": "our DFT code", "known_error": "In our tests on over 100 crystals, our DFT code's and VASP's mean charges of an element differed by 0.01 e in the median, and by about 0.3 e at most, in perchlorates, where our DFT code's match a calculation with all the electrons."}, "notes": ["A Bader charge is not an oxidation state: in a salt it's usually smaller, and in an alloy it also counts how the atoms share the space.", "Our own script averages the atoms' charges, and gives any maximum of the density on a bond between two like atoms of a non-metal or metalloid to those atoms.", "The remaining notes are on the crystal's structure and ground state.", "The gap in r²SCAN+rVV10 is typically 20 to 30% too narrow, by our tests."], "values": {"mean_charges_e": {"Ba": 1.42, "Ca": 1.52, "Se": -1.46}, "mean_basin_volumes_Å3": {"Ba": 27.7, "Ca": 14.8, "Se": 41.5}}, "structure": {"cell": {"a": 4.502, "c": 11.091}, "sites": [["Ba", "2d", "1/3", "2/3", 0.322], ["Ca", "1a", 0, 0, 0], ["Se", "1b", 0, 0, 0.5], ["Se", "2d", "1/3", "2/3", 0.856]], "relaxed_in": "r²SCAN+rVV10", "starting_structure": "a calculated one from the Open Quantum Materials Database"}, "ground_state": {"method": "r²SCAN+rVV10", "program": "our DFT code", "energy_above_hull_meV_per_atom": 37, "magnetic_order": "none"}, "run_times": {"this_property": ["Our DFT code, r²SCAN+rVV10 single point with Bader charges (6 atoms, 243 k-points): 15 s on 4 vCPUs (AMD EPYC)."]}}